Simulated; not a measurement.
{"formula": "TiRhPtSn", "space_group": "I-4m2", "property": "relaxed structure and formation energy", "method": {"name": "r²SCAN", "program": "our DFT code", "known_error": "On alloys and other crystals with few anions or none in our tests, it missed measured formation enthalpies by 0.05 eV per atom and volumes by 1.5% on average. Its competing phases and elements may have used any of our builds. Put on one zero, their energies agreed within 0.13 meV per atom in nine of ten, but about one magnetic run in fifty ended in another state."}, "notes": ["A learned potential took the relaxation's first steps, and DFT finished it. No distortion of lower symmetry was looked for, except any that an order of spins or orbitals brings, so the crystal may be unstable against one.", "The values with spin–orbit coupling rest on a further run, with no atom moved and the spins started along c. All the others leave it out. In our tests on six compounds, our DFT code and VASP differed by 0.01 eV per atom on average in the coupling's effect on the formation energy.", "The hull is built from a list of measured and predicted phases of these elements, in the same method. Most of those were relaxed by a learned potential and then loosely by DFT, which in a few left the potential's cell as it was.", "In our tests the cohesive energies of 22 transition metals missed by 0.4 eV per atom on average, and a compound carries its elements' errors in proportion.", "The states at the Fermi level are averaged over about 0.1 eV.", "Our list of phases has no other structure of this formula, so none was compared.", "r²SCAN puts grey tin, the reference for Sn, about 0.1 eV per atom too far below white tin, the metal (against the real difference in Mehl et al., arXiv:2010.07168). So a metal's formation energy can be about 0.1 eV too high for each Sn atom, as our fit to measured intermetallics also finds, with a wide scatter. That changes its energy above the hull only where elemental Sn is a competing phase."], "caution": "Some of these results are doubtful; see the notes after them.", "values": {"formation_energy_eV_per_atom": -0.727, "energy_above_hull_meV_per_atom": 108, "cohesive_energy_eV_per_atom": 5.49, "band_gap_eV": 0.0, "states_at_fermi_level_per_eV_per_atom": 0.28, "unenhanced_sommerfeld_coefficient_mJ_per_K2_per_mol_of_atoms": 0.65, "density_g_per_cm3": 12.04, "volume_Å3_per_atom": 16.02, "magnetic_order": "ferromagnetic", "kind_of_order_is_decided_in_this_method": true, "net_moment_μB_per_formula_unit": 0.88, "formation_energy_with_spin_orbit_eV_per_atom": -0.712, "band_gap_with_spin_orbit_eV": 0.0, "states_at_fermi_level_with_spin_orbit_per_eV_per_atom": 0.31, "dimensions_of_bonding": 3, "is_polar": false, "nearest_neighbours_Å": {"Rh–Sn": 2.8, "Ti–Pt": 2.8, "Ti–Rh": 2.8}, "neighbours": {"Ti": "4 Rh at 2.80 Å, 4 Pt at 2.80 Å and 4 Sn at 2.90 Å [cuboctahedron]", "Rh": "4 Ti at 2.80 Å, 4 Sn at 2.80 Å and 4 Pt at 2.90 Å [cuboctahedron]", "Pt": "4 Ti at 2.80 Å, 4 Sn at 2.80 Å and 4 Rh at 2.90 Å [cuboctahedron]", "Sn": "4 Rh at 2.80 Å, 4 Pt at 2.80 Å and 4 Ti at 2.90 Å [cuboctahedron]"}, "lowest_mixture_of_other_formulas": [{"formula": "TiPtSn", "space_group": "F-43m", "share_of_atoms": 0.429, "formation_energy_eV_per_atom": -0.935, "structure_is_from": "the Materials Project"}, {"formula": "Ti2Rh5Sn", "space_group": "Pbam", "share_of_atoms": 0.286, "formation_energy_eV_per_atom": -0.79, "structure_is_from": "Alexandria"}, {"formula": "RhPtSn2", "space_group": "P-3m1", "share_of_atoms": 0.143, "formation_energy_eV_per_atom": -0.565, "structure_is_by_analogy": true}, {"formula": "TiRhPt2", "space_group": "P4/mmm", "share_of_atoms": 0.143, "formation_energy_eV_per_atom": -0.897, "structure_is_from": "Alexandria"}], "energy_above_that_mixture_meV_per_atom": 108}, "structure": {"cell": {"a": 4.095, "c": 7.644}, "sites": [["Ti", "2a", 0, 0, 0], ["Rh", "2c", 0, 0.5, 0.25], ["Pt", "2d", 0, 0.5, 0.75], ["Sn", "2b", 0, 0, 0.5]], "relaxed_in": "r²SCAN", "before_relaxation": {"source": "a calculated one from the Alexandria database", "space_group": "I-4m2", "cell": {"a": 4.112, "c": 7.724}, "sites": [["Ti", "2a", 0, 0, 0], ["Rh", "2c", 0, 0.5, 0.25], ["Pt", "2d", 0, 0.5, 0.75], ["Sn", "2b", 0, 0, 0.5]]}}, "notes_on_the_results": {"notes": ["The formation energy is relative to ω-Ti (lower in r²SCAN than its usual form), fcc Rh, fcc Pt and grey Sn.", "DFT often gives a metal weak moments that the real one lacks, so this one's may not be real.", "Its electrons could fill whole bands, but these overlap the next by at least 1.10 eV."]}, "run_times": {"relaxation_and_ground_state": ["The learned potential PET-MAD, first guess at the structure, which DFT may not use (4 atoms): 9 s on 4 vCPUs (Intel Xeon).", "Our DFT code, r²SCAN single point, 8 runs: from 5 s (4 atoms, 128 k-points, spin-polarised) to 17 s (8 atoms, 400 k-points, spin-polarised, light settings) on 4 vCPUs (AMD EPYC), summing to 78 s.", "Our DFT code, r²SCAN single point, 9 runs (spin-polarised): from 11 s (8 atoms, 500 k-points, light settings) to 72 s (16 atoms, 864 k-points) on 16 vCPUs (AMD EPYC), summing to 4.2 min.", "Our DFT code, r²SCAN relaxation (4 atoms, 600 k-points, spin-polarised, 4 steps): 12 s on 4 vCPUs (AMD EPYC).", "Our DFT code, r²SCAN relaxation, 3 runs (spin-polarised, 5 steps): from 16 s (8 atoms, 300 k-points) to 34 s (16 atoms, 168 k-points) on 16 vCPUs, summing to 78 s.", "Our DFT code, r²SCAN single point with band energies (4 atoms, 3,456 k-points, bands at 301 k-points, spin-polarised): 22 s on 16 vCPUs (AMD EPYC).", "Our DFT code, r²SCAN single point with density of states (4 atoms, 2,000 k-points, spin-polarised): 28 s on 4 vCPUs (AMD EPYC).", "Our DFT code, r²SCAN+SOC single point with density of states (4 atoms, 2,000 k-points): 39 s on 16 vCPUs (AMD EPYC).", "Together these used 1.9 vCPU-hours."]}}